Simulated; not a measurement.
{"material": "TiS on 6H-SiC(0001)", "family": "contacts to silicon carbide", "design": {"semiconductor": "6H-SiC", "face": "(0001)", "contact": "TiS"}, "name": "TiS on 6H-SiC(0001)", "semiconductor": "6H-SiC", "semiconductor_face": "(0001)", "contact": "TiS", "contact_structure": "relaxed from COD 9008918", "contact_space_group": "P6_3/mmc", "spin": "none, so any magnetic order is left out", "terminating_element": null, "segregated_element": null, "method": "Periodic cells of alternating semiconductor and contact, each with two interfaces and its own orientation of the contact, which takes the strain. The learned potential PET-MAD chose each cell's endings and arrangement. Our DFT code then relaxed all but the semiconductor's middle in r²SCAN (PAW, 480 eV). A barrier joins r²SCAN's Fermi level to the bulk's HSE06 band edges through the electrostatic potential in that middle, with spin–orbit coupling in the valence edge. It is the named face's, and the interface energy is the mean of that face's and the opposite one's. The interface energy is against the bulk semiconductor and the strained contact, whose strain energy is the learned potential's, at the chemical potentials given, which are in the middle of any range that is left free, and against the pure element for any added atoms. That with no reservoir has each cell at the potentials that favour it least, of those that the two crystals allow. A relaxation has settled once its forces are under 0.12 eV/Å and the next step promises under 0.03 eV, or once they are under 0.35 eV/Å and two steps have gained under 0.03 eV.", "check_against_measurements": {"summary": "This method failed its comparison with measurements on such contacts. Against 8 published barriers of cleanly laid or reacted contacts on bare 6H-SiC, it was 0.39 eV off (root mean square), and 0.18 eV too high on average. Seven more, on oxygen-covered 3C-SiC, were 0.71 eV too low. Over all 15, the difference between two contacts was 0.51 eV off, which is worse than the 0.41 eV of predicting none, and had the right sign in only 12 of 23 pairs that differ by 0.2 eV or more. Most compounds, and interface energies, are unchecked. The calculated gaps are 0.11 to 0.14 eV under the measured ones in Hara's thesis (Kyoto University). So these values are this method's, and aren't known to be a real contact's.", "properties": {}}, "notes": ["with one cell, the barrier is that of the arrangement found, and another search could give a different one", "on this polar face the barrier is rough, as the potential's slope in the semiconductor's middle is followed in a straight line to the face", "every interface is clean and at 0 K; the search lets the outer 3 to 4 Å of each crystal mix, which for a reactive metal can take up most or all of the contact, as that may be only 11 Å thick", "the search is short and can miss the lowest arrangement, and the barriers have no image lowering or band bending", "the k-mesh is shifted to leave out the zone's centre, so states at a band's very edge aren't sampled; a negative barrier means that the Fermi level lies in the band, and its size is rough", "VASP supplied the band edges' small steps from the k-mesh to the true extrema, and the spin–orbit shift", "the search could add or remove outer atoms, so the element that meets the contact needn't be the one that usually ends this face"], "caution": "Some of these results are doubtful; see the notes after them.", "electron_barrier_eV": -0.12, "hole_barrier_eV": 3.03, "hse06_band_gap_eV": 2.91, "interface_energy_J_per_m2": 1.22, "interface_energy_with_no_reservoir_J_per_m2": 1.22, "values_are": "means over the cells", "cells_without_a_result": 0, "barrier_standard_error_eV": 0.27, "barrier_standard_error_is": "from the 0.27 eV by which such a contact's cells usually scatter", "chemical_potentials_against_the_elements_eV": {"Si": -0.36, "C": -0.36, "Ti": -1.59, "S": -1.59}, "cells": [{"contact_face": "(0001)", "contact_strains_percent": [-5.8, -5.8], "area_angstrom2": 24.6, "formula": "C27S12Si27Ti12", "electron_barrier_eV": -0.12, "hole_barrier_eV": 3.03, "interface_energy_J_per_m2": 1.22, "rough_electron_barrier_at_the_opposite_face_eV": 0.53, "k_mesh": [6, 6, 1], "largest_force_eV_per_angstrom": 0.093, "relaxation_settled": true, "thickest_mixed_layer_angstrom": 0.0, "contact_atoms": 24, "contact_atoms_over_3.6_angstrom_from_the_semiconductors": 15, "structure_from_the_learned_potential": {"lattice_angstrom": [[0.0, 5.329, 0.0], [-4.615, -2.664, 0.0], [-0.003, 0.008, 36.015]], "species": ["S", "S", "S", "Ti", "Ti", "Ti", "C", "C", "C", "Si", "Si", "Si", "C", "C", "C", "Si", "Si", "Si", "C", "C", "C", "Si", "Si", "Si", "C", "C", "C", "Si", "Si", "Si", "C", "C", "C", "Si", "Si", "Si", "C", "C", "C", "Si", "Si", "Si", "C", "C", "C", "Si", "Si", "Si", "C", "C", "C", "Si", "Si", "Si", "C", "C", "C", "Si", "Si", "Si", "S", "S", "S", "Ti", "Ti", "Ti", "S", "S", "S", "Ti", "Ti", "Ti", "S", "S", "S", "Ti", "Ti", "Ti"], "cartesian_positions_angstrom": [[-1.536, 0.884, -13.6], [-4.612, 0.885, -13.6], [-3.074, 3.549, -13.6], [-3.074, -0.004, -11.97], [-4.613, 2.661, -11.97], [-1.536, 2.661, -11.97], [-3.077, 3.551, -10.399], [-4.615, 0.887, -10.399], [-1.538, 0.887, -10.399], [-4.614, -0.888, -9.736], [-1.538, 4.44, -9.736], [-3.076, 1.776, -9.736], [-0.001, 1.776, -7.867], [-1.539, -0.889, -7.867], [-3.078, 1.776, -7.867], [-1.539, 2.664, -7.225], [-3.077, -0.001, -7.225], [-0.001, -0.0, -7.225], [-3.077, 0.0, -5.346], [-0.002, 0.0, -5.347], [-1.54, 2.664, -5.347], [-0.001, 1.777, -4.712], [-1.539, 4.44, -4.711], [-3.078, 1.777, -4.711], [0.0, 1.776, -2.831], [-1.538, 4.441, -2.831], [-3.077, 1.776, -2.831], [-1.538, 0.888, -2.204], [-3.077, -1.776, -2.204], [0.0, 3.553, -2.204], [-1.538, 0.888, -0.317], [-3.077, -1.776, -0.317], [0.0, 3.553, -0.317], [-3.077, 0.0, 0.314], [0.0, 0.0, 0.314], [-1.538, 2.664, 0.314], [-3.077, 0.0, 2.206], [0.0, 0.0, 2.206], [-1.538, 2.664, 2.206], [-1.538, 0.888, 2.831], [-3.077, -1.776, 2.831], [0.0, 3.553, 2.831], [-1.539, 0.889, 4.733], [-3.077, -1.775, 4.733], [0.001, 3.554, 4.733], [-0.0, 1.777, 5.338], [-1.539, 4.441, 5.338], [-3.077, 1.777, 5.339], [-4.615, -0.887, 7.252], [-1.538, 4.441, 7.253], [-3.077, 1.777, 7.254], [-1.538, 2.665, 7.851], [-3.076, 0.001, 7.852], [-4.615, 2.666, 7.851], [-1.539, 2.666, 9.785], [-3.077, 0.002, 9.785], [-4.616, 2.666, 9.785], [-1.539, 4.442, 10.355], [-3.077, 1.779, 10.355], [-4.615, -0.886, 10.354], [-1.539, 4.446, 12.55], [-4.616, -0.883, 12.55], [-3.077, 1.782, 12.55], [-1.541, 2.671, 14.111], [-3.079, 0.006, 14.111], [-4.618, 2.671, 14.111], [-1.54, 0.895, 15.8], [-3.078, 3.559, 15.8], [-4.617, 0.895, 15.8], [-1.54, 2.67, 17.428], [-3.078, 0.006, 17.428], [-4.616, 2.67, 17.428], [-4.616, -0.882, 19.093], [-1.54, 4.446, 19.093], [-3.078, 1.782, 19.093], [-1.54, 2.67, 20.737], [-3.078, 0.006, 20.737], [-4.616, 2.67, 20.737]]}, "structure_relaxed_in_r2scan": {"lattice_angstrom": [[0.0, 5.329, 0.0], [-4.615, -2.664, 0.0], [0.0, 0.005, 36.004]], "species": ["S", "S", "S", "Ti", "Ti", "Ti", "C", "C", "C", "Si", "Si", "Si", "C", "C", "C", "Si", "Si", "Si", "C", "C", "C", "Si", "Si", "Si", "C", "C", "C", "Si", "Si", "Si", "C", "C", "C", "Si", "Si", "Si", "C", "C", "C", "Si", "Si", "Si", "C", "C", "C", "Si", "Si", "Si", "C", "C", "C", "Si", "Si", "Si", "C", "C", "C", "Si", "Si", "Si", "S", "S", "S", "Ti", "Ti", "Ti", "S", "S", "S", "Ti", "Ti", "Ti", "S", "S", "S", "Ti", "Ti", "Ti"], "cartesian_positions_angstrom": [[-1.538, 0.887, -13.586], [-4.614, 0.887, -13.586], [-3.076, 3.551, -13.586], [-3.075, -0.002, -11.947], [-4.614, 2.663, -11.947], [-1.537, 2.663, -11.947], [-3.076, 3.552, -10.38], [-4.614, 0.887, -10.38], [-1.538, 0.887, -10.38], [-4.615, -0.889, -9.762], [-1.538, 4.44, -9.762], [-3.076, 1.776, -9.762], [0.0, 1.776, -7.867], [-1.538, -0.889, -7.867], [-3.076, 1.775, -7.867], [-1.538, 2.664, -7.243], [-3.076, -0.001, -7.243], [0.0, -0.001, -7.243], [-3.077, 0.0, -5.344], [-0.001, -0.0, -5.343], [-1.539, 2.664, -5.343], [-0.0, 1.776, -4.724], [-1.539, 4.441, -4.723], [-3.077, 1.776, -4.723], [0.0, 1.776, -2.831], [-1.538, 4.441, -2.831], [-3.077, 1.776, -2.831], [-1.538, 0.888, -2.204], [-3.077, -1.776, -2.204], [0.0, 3.553, -2.204], [-1.538, 0.888, -0.317], [-3.077, -1.776, -0.317], [0.0, 3.553, -0.317], [-3.077, 0.0, 0.314], [0.0, 0.0, 0.314], [-1.538, 2.664, 0.314], [-3.077, 0.0, 2.206], [0.0, 0.0, 2.206], [-1.538, 2.664, 2.206], [-1.538, 0.888, 2.831], [-3.077, -1.776, 2.831], [0.0, 3.553, 2.831], [-1.539, 0.889, 4.721], [-3.077, -1.775, 4.721], [-0.0, 3.554, 4.721], [-0.0, 1.777, 5.341], [-1.538, 4.442, 5.341], [-3.077, 1.777, 5.341], [-4.614, -0.888, 7.237], [-1.537, 4.441, 7.237], [-3.075, 1.776, 7.238], [-1.537, 2.665, 7.854], [-3.075, 0.0, 7.854], [-4.613, 2.665, 7.854], [-1.536, 2.664, 9.766], [-3.073, 0.0, 9.766], [-4.612, 2.666, 9.766], [-1.535, 4.441, 10.367], [-3.074, 1.777, 10.367], [-4.612, -0.887, 10.367], [-1.534, 4.441, 12.538], [-4.61, -0.888, 12.538], [-3.072, 1.777, 12.538], [-1.534, 2.665, 14.1], [-3.073, 0.001, 14.1], [-4.611, 2.665, 14.1], [-1.537, 0.891, 15.793], [-3.076, 3.556, 15.793], [-4.614, 0.891, 15.793], [-1.539, 2.669, 17.426], [-3.077, 0.004, 17.426], [-4.616, 2.669, 17.426], [-4.616, -0.884, 19.091], [-1.539, 4.445, 19.091], [-3.077, 1.781, 19.091], [-1.539, 2.668, 20.752], [-3.077, 0.004, 20.752], [-4.615, 2.669, 20.752]]}}], "notes_on_the_results": {"notes": ["at electron barriers under 0.04 eV the Fermi level is inside r²SCAN's own conduction band, whose electrons may hold the barrier up"]}, "run_times": ["structure search with the learned potential PET-MAD, 2 runs (78 to 177 atoms): 317 to 660 s each on 16 vCPUs (AMD EPYC).", "r²SCAN relaxation in our DFT code (78 atoms): 132 s on 16 vCPUs (Intel Xeon).", "r²SCAN single point in our DFT code (78 atoms): 201 s on 16 vCPUs (Intel Xeon)."]}